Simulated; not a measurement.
{"formula": "AgTe", "space_group": "C2/m", "property": "orbital make-up of the electronic states", "method": {"name": "r²SCAN+rVV10, with Löwdin's projections of the states", "program": "our DFT code", "known_error": "In our tests on 61 crystals, our DFT code and VASP agreed within 0.05 eV on a centre and 1 point on a share nine times in ten, but another choice of orbitals often changes a share by 10 to 60% of itself, and typically moves a centre by 0.1 eV, or by 0.3 for an early metal's d and 0.7 for a metal's p."}, "notes": ["Our DFT code projects the states on free atoms' orbitals, made orthogonal by Löwdin's method, and our own script averages over energy, so counts and shares are approximate.", "A shell's centre is the mean energy of the middle 80% of its filled states, over all its element's atoms, and its marks are the means around their 10% and 90% points. Its count includes its share of the bonds, so a formally empty shell has one too.", "Energies are from the Fermi level, and states are counted down to −12 eV, or −17 for Te 5s and Te 5p. A shell may have gaps between its marks, so its centre is a mean and needn't be a level. Weight in a distant band can pull a mark far out, and the centre too.", "Densities of states are of both spins, and are converged to about 5%, except beside narrow peaks and in dips. Those at the Fermi level are averaged over about 0.1 eV, so beside a steep edge they take in its tail.", "The rest of the states lies in shells that aren't named, such as most elements' outer s, or in no orbital, as between the atoms. Most metals' empty p shells aren't projected on, so their neighbours' counts and shares take in part of that weight.", "These states are calculated without spin–orbit coupling, which would split Te 5p."], "structure": {"cell": {"a": 8.87, "b": 3.121, "c": 8.619, "beta": 121.52}, "sites": [["Ag", "4i", 0.1896, 0, 0.0999], ["Te", "4i", 0.02, 0, 0.2974]], "relaxed_in": "r²SCAN+rVV10", "starting_structure": "a calculated one from the Alexandria database"}, "values": {"filled_shells": {"Ag 4d": {"electrons_per_atom": 9.8, "centre_eV": -4.42, "lower_mark_eV": -5.5, "upper_mark_eV": -3.0}, "Te 5s": {"electrons_per_atom": 1.9, "centre_eV": -11.28, "lower_mark_eV": -12.5, "upper_mark_eV": -6.4}, "Te 5p": {"electrons_per_atom": 4.4, "centre_eV": -2.86, "lower_mark_eV": -5.6, "upper_mark_eV": -0.6}}, "states_at_the_fermi_level_per_eV_per_atom": 0.41, "mean_states_per_eV_per_atom_in_ranges_from_the_fermi_level": {"−1.5 to 0 eV": 0.59, "−0.3 to 0 eV": 0.48, "0 to 0.3 eV": 0.32, "0 to 1.5 eV": 0.17}, "shares_at_the_fermi_level_percent": {"Te 5p": 80, "Ag 4d": 13, "Te 5s": 2, "the rest": 5}, "states_at_the_fermi_level_per_eV_per_atom_of_its_element": {"Ag 4d": 0.1, "Te 5s": 0.016, "Te 5p": 0.66}}, "ground_state": {"method": "r²SCAN+rVV10", "program": "our DFT code", "energy_above_hull_meV_per_atom": 30, "magnetic_order": "none"}, "notes_on_the_results": {"notes": ["Within 1.5 eV of the Fermi level the density of states, per eV and atom and averaged over about 0.1 eV, is highest (0.78) at −1.05 eV. It stays above half of that from −2.58 to +0.03 eV, which reaches beyond those 1.5 eV. Within 1.5 eV of the Fermi level it is lowest (0.096) at +0.80 eV.", "The remaining notes are on the crystal's structure and ground state.", "Another structure of this formula, a measured one (COD 9003495) in space group Pnma, lies 22 meV per atom below the crystal."]}, "run_times": {"this_property": ["Our DFT code, r²SCAN+rVV10 single point with density of states (4 atoms, 12×12×12 k-mesh, 23×23×23 k-mesh for the density of states): 1.9 min on 16 vCPUs (Intel Xeon)."]}}